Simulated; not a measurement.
{"formula": "BaGeS3", "space_group": "P2_1/c", "property": "orbital make-up of the electronic states", "method": {"name": "r²SCAN+rVV10, with Löwdin's projections of the states", "program": "our DFT code", "known_error": "In our tests on 61 crystals, our DFT code and VASP agreed within 0.05 eV on a centre and 1 point on a share nine times in ten, but another choice of orbitals often changes a share by 10 to 60% of itself, and typically moves a centre by 0.1 eV, or by 0.3 for an early metal's d and 0.7 for a metal's p."}, "notes": ["Our DFT code projects the states on free atoms' orbitals, made orthogonal by Löwdin's method, and our own script averages over energy, so counts and shares are approximate.", "A shell's centre is the mean energy of the middle 80% of its filled states, over all its element's atoms, and its marks are the means around their 10% and 90% points. Its count includes its share of the bonds, so a formally empty shell has one too.", "Energies are from the valence-band top, and states are counted down to −17 eV. A shell may have gaps between its marks, so its centre is a mean and needn't be a level. Weight in a distant band can pull a mark far out, and the centre too.", "The shares of the highest filled and the lowest empty state are means over any states that are degenerate with them. Those within 0.3 eV can differ, since a flatter band nearby can outweigh that state.", "The rest of the states lies in shells that aren't named, such as most elements' outer s, or in no orbital, as between the atoms. Most metals' empty p shells aren't projected on, so their neighbours' counts and shares take in part of that weight.", "The empty d shell of Ba is projected on for the shares, and not for the counts.", "The d shell of Ba is wide enough to take in part of the neighbours' states, so its weight in the filled states can be too high.", "These states are calculated without spin–orbit coupling, which would split Ba 5p.", "The remaining notes are on the crystal's structure and ground state.", "The gap in r²SCAN+rVV10 is typically 20 to 30% too narrow, by our tests."], "structure": {"cell": {"a": 15.248, "b": 5.764, "c": 13.397, "beta": 115.77}, "sites": [["Ba", "4e", 0.1365, 0.241, 0.106], ["Ba", "4e", 0.363, 0.7472, 0.4696], ["Ge", "4e", 0.0751, 0.6547, 0.3064], ["Ge", "4e", 0.4253, 0.1572, 0.7328], ["S", "4e", 0.0773, 0.2413, 0.8154], ["S", "4e", 0.1026, 0.7495, 0.4746], ["S", "4e", 0.1793, 0.7389, 0.2418], ["S", "4e", 0.3219, 0.2436, 0.5651], ["S", "4e", 0.3984, 0.2503, 0.8744], ["S", "4e", 0.4222, 0.7388, 0.2378]], "relaxed_in": "r²SCAN+rVV10", "starting_structure": "a calculated one from the Materials Project"}, "values": {"filled_shells": {"Ba 5p": {"electrons_per_atom": 6.0, "centre_eV": -11.78, "lower_mark_eV": -12.5, "upper_mark_eV": -11.1}, "Ge 4s": {"electrons_per_atom": 1.2, "centre_eV": -9.77, "lower_mark_eV": -14.2, "upper_mark_eV": -5.8}, "Ge 4p": {"electrons_per_atom": 2.2, "centre_eV": null, "lower_mark_eV": null, "upper_mark_eV": -2.3}, "S 3p": {"electrons_per_atom": 4.8, "centre_eV": -1.75, "lower_mark_eV": -4.9, "upper_mark_eV": -0.4}}, "shares_within_0.3_eV_of_the_valence_band_top_percent": {"S 3p": 93, "Ba 5d": 4, "Ge 4p": 1, "the rest": 3}, "shares_within_0.3_eV_of_the_conduction_band_bottom_percent": {"S 3p": 37, "Ge 4s": 27, "Ba 5d": 15, "Ge 4p": 9, "the rest": 12}, "shares_of_the_highest_filled_state_percent": {"S 3p": 97, "Ba 5d": 1, "the rest": 1}, "shares_of_the_lowest_empty_state_percent": {"S 3p": 37, "Ge 4s": 26, "Ba 5d": 16, "Ge 4p": 9, "the rest": 12}}, "ground_state": {"method": "r²SCAN+rVV10", "program": "our DFT code", "energy_above_hull_meV_per_atom": 0, "magnetic_order": "none"}, "notes_on_the_results": {"notes": ["Part of Ge 4p lies far down, among the s bands, which pull its lower mark down to −12.6 eV, and can pull its centre too, which comes out at −6.05 eV, so neither is given as a value.", "The highest energy at which Ba 5p holds most of the states is −10.81 eV, and the next band begins 3.00 eV above that."]}, "run_times": {"this_property": ["Our DFT code, r²SCAN+rVV10 single point with density of states, 2 runs (40 atoms, 45 k-points, 200-point k-mesh for the density of states): 2.9 to 3.1 min each on 16 vCPUs (AMD EPYC).", "Of these, the runs added for the analysis of the shells (methods run: r²SCAN+rVV10) used 50 vCPU-minutes.", "Of these, the runs added for the analysis of the band edges (methods run: r²SCAN+rVV10) used 46 vCPU-minutes.", "A calculation may also rest on runs that weren't added for it."]}}